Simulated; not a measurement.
{"formula": "MgV2O6", "space_group": "C2/m", "property": "doping limits", "method": {"name": "r²SCAN supercells of the charged native defects, at one k-point, corrected for their size, and set against HSE06's band edges", "program": "VASP 6.6.1, with our DFT code for the band edges and the permittivity, and pydefect 0.10.1 for the correction", "known_error": "Where two crystals' limits differed by 0.75 eV or more, the one with the lower value had reached the higher measured carrier density in 26 of 26 p-type pairs, mostly against three oxides, and 36 of 47 n-type ones, and in wide gaps the limits can be too hopeful by 0.7 eV or more."}, "notes": ["The limits are from vacancies of Mg, V and O; interstitial Mg, V and O; the antisites O on Mg, O on V, Mg on O, V on O, V on Mg and Mg on V. Net charges are in brackets, with any spin. With its electrons paired, each is taken at its usual charges, or, if it has none, at growing charges of both signs, up to one that is too great for it, and beyond 4 only as far as its ions' full charges lead. Unpaired electrons are tried where one of those states has a level for them. A listed state needn't be the defect's stable one anywhere in the gap, and at a high charge may include carriers that the host traps beside it. The supercell has 72 atoms, and its images lie 9.7 Å apart. There, at one mean-value k-point, away from Γ, VASP relaxed 121 defect structures with PBEsol, and then, with r²SCAN, each defect's best at each charge that it held. A relaxation stops, often at its first step in the second functional, once it is predicted to gain under 4 meV more in the first or 8 meV in the second, and that gain is counted. One that runs out of steps may have up to 50 meV left. The size correction (after Kumagai and Oba) uses a static permittivity of 8.1 to 19.4 by axis.", "A limit is the Fermi level at which the first of these native defects costs nothing, and says nothing of whether a dopant dissolves or is shallow.", "Aligned by the mean electrostatic potential, HSE06's valence-band top lies 0.66 eV below r²SCAN's, and its conduction-band bottom 0.54 eV above r²SCAN's, whose gap is 2.95 eV with the supercell's settings. HSE06 can make a gap this wide too narrow, and both limits too hopeful. In our tests the limits were up to 0.7 eV too hopeful in main-group oxides and nitrides, and the gaps fell shortest in salts, while those of titanates and a tantalate were about right. The chemical potentials are bounded by the crystal's competing phases, calculated in our DFT code with r²SCAN at 0 K, and by O₂ at 1000 K and 1 bar, with free energies from CODATA and the NIST-JANAF tables. Any lower form of its own formula is ignored.", "The remaining notes are on the crystal's structure and ground state.", "A real form can lie above another if it is made at high pressure or temperature. DFT can also misrank two forms, as r²SCAN puts rutile above anatase, and hcp Co above bcc.", "In our tests on thirteen oxides of pentavalent V, the gap in r²SCAN was from 13% narrower than the measured one to 30% wider, and more often wider."], "caution": "The crystal's structure or ground state is in some doubt; see the notes after the results.", "structure": {"cell": {"a": 9.327, "b": 3.439, "c": 6.784, "beta": 111.58}, "sites": [["Mg", "2a", 0, 0, 0], ["V", "4i", 0.1952, 0, 0.6596], ["O", "4i", 0.0416, 0, 0.7267], ["O", "4i", 0.3085, 0, 0.4364], ["O", "4i", 0.3488, 0, 0.8853]], "relaxed_in": "r²SCAN", "starting_structure": "a measured one from the Crystallography Open Database"}, "values": {"host_band_gap_eV": 4.16, "p_type_limit_above_valence_band_eV": 1.86, "n_type_limit_below_conduction_band_eV": 0.66, "growth_for_these_limits": "the best for each doping"}, "ground_state": {"method": "r²SCAN", "program": "our DFT code", "energy_above_hull_meV_per_atom": 13, "magnetic_order": "none"}, "notes_on_the_results": {"notes": ["p-type limit: 1.86 eV, counted from the valence-band top into the gap. With the Fermi level there, V on Mg (3+) costs nothing. This is in the growth that favours p-type doping most, with chemical potentials, counted from the elements at 0 K, of −5.54 eV for Mg, −5.91 eV for V and −1.10 eV for O, in equilibrium with O₂ gas at 1000 K and 1 bar and solid Mg₂V₂O₇ from the Materials Project.", "In that growth, with the Fermi level at the valence-band top, the formation energies, in the order in which the donors would pin it, are −5.58 eV for V on Mg (3+), −3.45 eV for the O vacancy (2+), −3.24 eV for V on Mg (2+, spin 1/2), −7.34 eV for interstitial V (5+), −2.93 eV for interstitial Mg (2+), −5.72 eV for interstitial V (4+, spin 1/2), −5.23 eV for Mg on O (4+), −7.01 eV for V on O (6+, spin 1/2), −7.87 eV for V on O (7+), −4.37 eV for V on O (4+, spin 3/2), −1.01 eV for the O vacancy (+, spin 1/2), −4.92 eV for V on O (5+, spin 1), −2.86 eV for Mg on O (3+, spin 1/2), −2.47 eV for V on O (3+, spin 1), −6.44 eV for V on O (8+, spin 1/2), −0.12 eV for interstitial Mg (+, spin 1/2), −0.01 eV for V on O (2+, spin 5/2), 0.52 eV for Mg on O (2+), 2.28 eV for O on Mg (2+), 5.61 eV for O on V (3+), 3.02 eV for O on Mg (+, spin 1/2), 6.48 eV for O on V (2+, spin 1/2), 4.07 eV for V on O (+, spin 1) and 4.11 eV for Mg on O (+, spin 1/2). Where a defect costs more at a greater charge, by these energies it never takes that charge with the Fermi level in the gap. For a lower form of V on O (7+) there is only a rough estimate from PBEsol, by which it would pin the Fermi level later. V on Mg (3+) has 4 O at 1.67 to 1.85 Å, where Mg had 6 O at 2.03 to 2.18 Å, and lies 0.7 Å off the site.", "n-type limit: 0.66 eV, counted from the conduction-band bottom into the gap. With the Fermi level there, the Mg vacancy (2−) costs nothing. This is in the growth that favours n-type doping most, with chemical potentials, counted from the elements at 0 K, of −5.25 eV for Mg, −5.20 eV for V and −1.39 eV for O, in equilibrium with solid Mg₂V₂O₇ from the Materials Project and solid MgV₃O₈ from the Materials Project.", "In that growth, with the Fermi level at the conduction-band bottom, the formation energies, in the order in which the acceptors would pin it, are −1.33 eV for the Mg vacancy (2−), 0.44 eV for Mg on V (3−), 0.44 eV for interstitial O (2−), 1.75 eV for the V vacancy (4−, spin 1/2), 2.19 eV for the V vacancy (5−), 3.06 eV for O on V (5−), 3.11 eV for O on V (4−, spin 1/2), 1.56 eV for Mg on V (2−, spin 1/2), 2.14 eV for O on Mg (2−), 4.62 eV for O on V (3−), 2.15 eV for interstitial O (−, spin 1/2), 2.31 eV for the Mg vacancy (−, spin 1/2), 4.64 eV for O on V (2−, spin 1/2), 3.12 eV for O on Mg (−, spin 1/2), 6.66 eV for O on V (−) and 9.12 eV for V on O (−). Where a defect costs more at a greater charge, by these energies it never takes that charge with the Fermi level in the gap. Around the Mg vacancy (2−), its 6 nearest O (at first 2.03 to 2.18 Å away) move by 0.1 to 0.3 Å outwards.", "O on Mg (4+), O on Mg (3+) and O on V (+) are left out, since each doesn't hold that charge here, and takes electrons from the valence band or from distant atoms. O on Mg (4−), O on Mg (3−), O on V (7−), O on V (6−), Mg on O (2−), Mg on O (−), V on O (3−) and V on O (2−) are left out, since each doesn't hold that charge here, and gives electrons to the conduction band or to distant atoms. Whether a defect holds a charge was tested only in PBEsol or r²SCAN, so a state that is left out might be held with the Fermi level between r²SCAN's band edge and HSE06's. One of the runs for O on V (−) gave no usable energy, so a cheaper form may have been missed. A hole or an electron in a wide orbital that is made of a band's own states is taken to move with that band's edge from r²SCAN to HSE06. The formation energies above include that change, which is 0.54 eV for Mg on O (+, spin 1/2), 0.66 eV for V on O (8+, spin 1/2), 0.66 eV for the Mg vacancy (−, spin 1/2) and 2.18 eV for V on O (−).", "The remaining notes are on the crystal's structure and ground state.", "The crystal lies 13 meV per atom above another structure of this formula, one built by analogy with a form of NiV₂O₆, in space group C2/c."]}, "run_times": {"this_property": ["Our DFT code, r²SCAN single point (9 atoms, 108 k-points): 7 s on 4 vCPUs (AMD EPYC).", "Our DFT code, HSE06 single point with band energies (9 atoms, 108 k-points, bands at 6 k-points): 45 s on 16 vCPUs (AMD EPYC).", "Our DFT code, r²SCAN single point with band energies (9 atoms, 240 k-points, bands at 4 k-points): 8 s on 4 vCPUs (AMD EPYC).", "Our DFT code, r²SCAN DFPT Γ-point phonons, permittivity and Born charges with their ground state (9 atoms, 108 k-points, 108-point k-mesh for the density and further k-points of its own for the field's response): 13 s on 16 vCPUs (AMD EPYC).", "pydefect, finite-size charge corrections, 169 runs: 2 to 4 s each on 4 vCPUs (Intel Xeon), summing to 6.4 min.", "Its runs, timed or not, include those on the perfect crystal, and any on an element, but not those behind its hull of competing phases."]}}